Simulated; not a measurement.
{"formula": "HAsTeO5", "space_group": "P2_1/c", "property": "lattice thermal conductivity", "of": {"temperature_K": 600}, "method": {"name": "the phonons' Boltzmann equation with three-phonon, four-phonon and isotope scattering, and wave-like tunnelling between branches, on forces from r²SCAN+rVV10", "program": "The DFT code, phono3py 4.13 and FourPhonon 1.3, with our own scripts for the force constants", "known_error": "In our tests near 300 K, some in PBEsol, crystals that were too anharmonic for this method or had imaginary modes came out at 0.3 to 4 times the measured value."}, "notes": ["The crystal is taken as perfectly ordered, and any mixing of its elements on one kind of site, as in a solid solution, would usually lower the conductivity, and greatly if their masses differ widely.", "Wavevectors q are in the reciprocal axes of the conventional cell.", "The values leave out spin–orbit coupling.", "The remaining notes are on the crystal's structure and ground state.", "The gap in r²SCAN+rVV10 is typically 20 to 30% too narrow, by our tests."], "caution": "Some of these results are doubtful; see the notes after them.", "values": {"conductivity_W_per_m_K": null}, "structure": {"cell": {"a": 6.237, "b": 4.695, "c": 13.865, "beta": 93.67}, "sites": [["H", "4e", 0.2519, 0.1035, 0.4442], ["As", "4e", 0.1462, 0.6644, 0.3863], ["Te", "4e", 0.3574, 0.6498, 0.6763], ["O", "4e", 0.1065, 0.0723, 0.0937], ["O", "4e", 0.1364, 0.6719, 0.7751], ["O", "4e", 0.2349, 0.5937, 0.9716], ["O", "4e", 0.3155, 0.1123, 0.8964], ["O", "4e", 0.4327, 0.229, 0.2116]], "relaxed_in": "r²SCAN+rVV10", "starting_structure": "a calculated one from the Materials Project"}, "ground_state": {"method": "r²SCAN+rVV10", "program": "dft", "energy_above_hull_meV_per_atom": 0, "magnetic_order": "none"}, "notes_on_the_results": {"notes": ["The conductivity isn't settled, since the calculation gives its phonons a mean width of 19.6% of their frequencies, counting none as over 100%, which is too wide for the method, whose limit is 8%. That width may be the method's error, since the crystal has stiff bonds, with phonons up to 2950 cm⁻¹, and where such bonds swing, as in a molecular ion, this method can overstate four-phonon scattering. Without four-phonon scattering, whose calculated rates are unsure once they are so high, the mean width would be 4.8%. The fitted force constants give no imaginary phonon.", "Much of the heat would pass by tunnelling between modes, which this method overestimates in a crystal of weakly bound layers, chains or molecules. The solution itself came to 1.25 W/(m K), as a mean over directions. That and the figures below may be far off, and count as no values. In our tests, crystals that were too anharmonic mostly came out at 0.4 to 0.9 times their measured conductivities, but CuI at 4 times. The force constants were fitted to the forces in 70 randomly displaced supercells, with Born charges found by perturbation theory with r²SCAN.", "By direction, the solution came to 1.34 W/(m K) along a, 1.58 along b and 0.83 along c. The lowest isn't settled, since much of it is tunnelling between modes, which this method overestimates across weakly bound layers or chains.", "The heat capacity is 2.79 MJ/(m³ K). In displacements as large as classical thermal motion's, the cubic forces are 23% of the harmonic ones. The strongest bonds set that figure, which says little of a loosely held atom. Over all the modes, most of which carry little heat, the phonons' widths are on average 19.6% of their frequencies, and would be 4.8% without four-phonon scattering. Four-phonon collisions make 50% of the scattering of those that carry the heat.", "Half of the heat is carried by phonons below 47 cm⁻¹, and nine tenths below 419, in a spectrum that reaches 2950 and whose widest gap runs from 1200 to 2847. Half is carried by free paths of over 2.3 nm, in modes that hold 1.00% of the heat capacity. Half is carried by phonons that are faster than 1.9 km/s, and half by those that live longer than 1.2 ps. These medians follow whichever modes still carry the heat, so more scattering can raise them.", "By frequency, in steps of 100 cm⁻¹ from zero, the shares of the heat are 66, 11, 7, 5, 4, 0 and 5%, with 1% above 700. By branch, counted from the lowest at each wavevector, the first 6 carry 14, 21, 13, 5, 8 and 3%, and the other 90 together 36%.", "These are the 8 modes with the largest shares of the heat on this mesh of 189 wavevectors, each with its number of equivalent wavevectors, its frequency, speed and lifetime, and their joint share: branch 2 at q = (0, 1/9, 0), ×2, 17 cm⁻¹, 2.2 km/s, 14 ps, 4.0%; branch 3 at q = (1/7, 0, 0), ×2, 30 cm⁻¹, 3.9 km/s, 3.8 ps, 3.2%; branch 3 at q = (0, 0, 1/3), ×2, 27 cm⁻¹, 2.2 km/s, 9.3 ps, 2.9%; branch 2 at q = (0, 1/9, 1/3), ×4, 27 cm⁻¹, 2.3 km/s, 5.3 ps, 2.8%; branch 2 at q = (1/7, 0, 0), ×2, 16 cm⁻¹, 2.3 km/s, 9.4 ps, 2.6%; branch 1 at q = (0, 0, 1/3), ×2, 17 cm⁻¹, 1.9 km/s, 12 ps, 2.6%; branch 2 at q = (0, 0, 1/3), ×2, 17 cm⁻¹, 1.9 km/s, 10 ps, 2.3%; branch 1 at q = (1/7, 1/9, 0), ×4, 22 cm⁻¹, 2.1 km/s, 5.3 ps, 2.2%. The modes nearest Γ also stand for the longer waves that the mesh misses, so their shares, and those of the lowest frequencies, depend on the mesh. The four-phonon rates are sampled at random, so the lifetime and share of a mode that is scattered mostly that way can be far off.", "It would be 46% higher without four-phonon scattering, the same with one isotope of each element, and the same by relaxation times, which treat every collision as resisting the flow. Tunnelling between modes gives 72% of it, or 0.89 W/(m K), which is left out of the shares of the heat above. Our own correction for the longest sound waves, which phono3py's mesh samples poorly, gives 4% of the conductivity. In grains of 100 nm, whose walls scatter every phonon, it is 1.22 W/(m K), or 98% as much. That includes 0.89 W/(m K) of tunnelling, which was calculated again with the walls' scattering added to the modes' widths. Of the heat in those grains, tunnelling aside, half is carried below 50 cm⁻¹ and nine tenths below 445, and the lowest three branches carry 45%. Tunnelling isn't calculated again for the mean values without four-phonon scattering and with one isotope of each element, but is held at 0.89 W/(m K).", "By the fitted force constants, the lowest optical mode at Γ is 34 cm⁻¹, moving the atoms mostly along a, with 55% of its kinetic energy on Te, 22% on O and 22% on As; and the lowest mode of the waves that double the cell, at q = (0, 0, 1/2), is 22 cm⁻¹, with 50% of its kinetic energy on Te, 26% on O and 24% on As. Under 40 cm⁻¹ the fit can be off by tens of cm⁻¹, and can hide a weak instability. A mode can be low because its atoms are heavy, so these shares needn't show which atom is held most loosely.", "At 600 K its phonons are strongly damped. Heat then also shifts their frequencies, which is left out, and can change the value by a third or more. The widths and the four-phonon share may be too high, and the conductivity too low, since the crystal has stiff bonds, with phonons up to 2950 cm⁻¹, and where such bonds swing, as in a molecular ion, this method can overstate four-phonon scattering. Hydrogen's zero-point motion is large, and its effect on the force constants is left out. In our test, r²SCAN gave LiH 1.5 times its measured conductivity, and NaH 3 times a pressed pellet's.", "A separate calculation of its harmonic spectrum, by frozen waves, found no imaginary mode at its own wavevectors.", "The remaining notes are on the crystal's structure and ground state.", "Learned potentials relaxed some other structures of this formula and put them higher, and DFT didn't calculate them, so one may still be lower."]}, "run_times": {"this_property": ["Drawing of randomly displaced supercells: 3 s on 4 vCPUs (AMD EPYC).", "r²SCAN+rVV10 single point, 74 runs: from 6 s (96 atoms, 3 k-points) to 25 s (96 atoms, 12 k-points) on 16 vCPUs, summing to 14 min.", "r²SCAN DFPT permittivity and Born charges with their ground state (32 atoms, 24 k-points, further k-points of its own for the field's response): 19 s on 16 vCPUs (AMD EPYC).", "phono3py and FourPhonon, phonon Boltzmann transport with three-phonon scattering and randomly sampled four-phonon processes, after a fit of force constants to given forces (32 atoms, 189 three-phonon q-points): 12 min on 16 vCPUs (AMD EPYC).", "Together these used 6.9 vCPU-hours."]}}